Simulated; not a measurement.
{"formula": "Ba2Zr3S8", "space_group": "C2/m", "property": "effective masses", "method": {"name": "r²SCAN+rVV10 without spin–orbit coupling or phonons, as the bare bands' conductivity masses, averaged over each edge's carriers at 300 K", "program": "The DFT code and BoltzTraP2 26.3.1", "known_error": "In our tests against HSE06 with spin–orbit coupling, r²SCAN's mean masses were 8% off for the electrons of 12 semiconductors and 13% off for the holes of nine, which were mostly too light."}, "notes": ["A carrier's mass is the harmonic mean over directions.", "The distance to the next band is the least at one k-point, among the states within 0.1 eV of the edge.", "Coordinates of k are in the reciprocal axes of the conventional cell.", "The remaining notes are on the crystal's structure and ground state.", "The gap in r²SCAN+rVV10 is typically 20 to 30% too narrow, by our tests."], "structure": {"cell": {"a": 14.863, "b": 7.653, "c": 6.583, "beta": 108.23}, "sites": [["Ba", "4i", 0.2637, 0, 0.8281], ["Zr", "2a", 0, 0, 0], ["Zr", "4h", 0, 0.2618, 0.5], ["S", "4i", 0.0994, 0, 0.3977], ["S", "4i", 0.39, 0, 0.5337], ["S", "8j", 0.1001, 0.2308, 0.8928]], "relaxed_in": "r²SCAN+rVV10", "starting_structure": "a calculated one from the Alexandria database"}, "values": {"electron_mass_mₑ": 1.0, "electron_masses_by_direction_mₑ": {"along b": 0.54, "at 6° from the normal to the ab plane": 1.6, "at 6° from a": 2.1}, "electron_density_of_states_mass_mₑ": 2.0, "effective_density_of_conduction_states_at_300_K_per_cm3": 7.1e+19, "conduction_bottom_at": "near k = (0.04, 0.14, 0.48)", "distance_to_the_next_conduction_band_eV": 0.04, "hole_mass_mₑ": 1.9, "hole_masses_by_direction_mₑ": {"along b": 1.2, "at 2° from c": 1.4, "at 2° from the normal to the bc plane": 11}, "hole_density_of_states_mass_mₑ": 3.3, "effective_density_of_valence_states_at_300_K_per_cm3": 1.5e+20, "valence_top_at": "zone-boundary point k = (0.5, 0.5, −0.5)", "distance_to_the_next_valence_band_eV": 0.1}, "ground_state": {"method": "r²SCAN+rVV10", "program": "dft", "energy_above_hull_meV_per_atom": 52, "magnetic_order": "none"}, "run_times": {"this_property": ["r²SCAN+rVV10 single point with band energies, 6 runs (13 atoms, 30 k-points): from 10 s (bands at 46 k-points) to 25 s (bands at 320 k-points) on 16 vCPUs (AMD EPYC), summing to 1.8 min.", "r²SCAN+rVV10 single point with band energies (13 atoms, 30 k-points, bands at 1 k-point): 8 s on 4 vCPUs (AMD EPYC).", "BoltzTraP2, band interpolation and Boltzmann transport (13 atoms, 6 bands, 776 irreducible k-points): 20 s on 4 vCPUs (Intel Xeon).", "Together these used 30 vCPU-minutes."]}}